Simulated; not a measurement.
{"formula": "ScMn11B", "space_group": "P1", "property": "relaxed structure and formation energy", "method": {"name": "r²SCAN", "program": "dft", "known_error": "On magnetic metals in our tests, it missed measured formation enthalpies by 0.08 eV per atom and volumes by 2% on average. Its competing phases and elements may have used any of our builds. Put on one zero, their energies agreed within 0.13 meV per atom in nine of ten, but about one magnetic run in fifty ended in another state."}, "notes": ["A learned potential took the relaxation's first steps, and DFT finished it. No distortion of lower symmetry was looked for, except any that an order of spins or orbitals brings, so the crystal may be unstable against one.", "The hull is built from a list of measured and predicted phases of these elements, in the same method. Most of those were relaxed by a learned potential and then loosely by DFT, which in a few left the potential's cell as it was.", "In our tests the cohesive energies of 22 transition metals missed by 0.4 eV per atom on average, and a compound carries its elements' errors in proportion.", "The states at the Fermi level are averaged over about 0.1 eV.", "A label such as Mn1 counts that element's sites, in the structure's order.", "The formation energy is relative to hcp Sc (ferromagnetic in r²SCAN, unlike the real metal; the moments lower that metal by about 40 meV per Sc atom), antiferromagnetic δ-Mn (lower in r²SCAN than its usual form) and α-rhombohedral B.", "Our list of phases has no other structure of this formula, so none was compared.", "A non-collinear magnetic order, of which none was calculated, may be lower.", "r²SCAN can give a metal moments that are too large, or that the real one lacks, and can choose the wrong order.", "r²SCAN's large moments on Mn made several metals' volumes over 5% too large in our tests."], "values": {"formation_energy_eV_per_atom": 0.005, "energy_above_hull_meV_per_atom": 128, "cohesive_energy_eV_per_atom": 3.51, "band_gap_eV": 0.0, "states_at_fermi_level_per_eV_per_atom": 0.55, "unenhanced_sommerfeld_coefficient_mJ_per_K2_per_mol_of_atoms": 1.29, "density_g_per_cm3": 6.02, "volume_Å3_per_atom": 14.01, "magnetic_order": "antiferromagnetic", "kind_of_order_is_decided_in_this_method": true, "net_moment_μB_per_formula_unit": 0.0, "dimensions_of_bonding": 3, "is_polar": true, "nearest_neighbours_Å": {"Mn–B": 2.29, "Mn–Mn": 2.32, "Sc–Mn": 2.98}, "neighbours": {"Sc": "18 Mn at 2.98 to 3.51 Å and 2 B at 3.20 and 3.51 Å", "Mn1": "11 Mn at 2.54 to 3.06 Å, 1 B at 2.70 Å and 1 Sc at 3.12 Å", "Mn2 and Mn6": "12 Mn at 2.52 to 3.11 Å, 1 B at 2.63 to 2.85 Å and 1 Sc at 3.06 to 3.11 Å", "Mn3": "2 B at 2.38 and 2.46 Å, 8 Mn at 2.49 to 2.67 Å and 2 Sc at 3.21 and 3.25 Å", "Mn4": "10 Mn at 2.32 to 2.74 Å and 2 Sc at 3.11 and 3.51 Å [icosahedron]", "Mn5, Mn8, Mn9 and Mn11": "1 B at 2.29 to 2.42 Å, 9 Mn at 2.48 to 2.91 Å and 2 Sc at 2.98 to 3.22 Å", "Mn7": "10 Mn at 2.32 to 2.70 Å and 2 Sc at 3.17 and 3.46 Å [icosahedron]", "Mn10": "12 Mn at 2.52 to 3.16 Å, 1 B at 2.54 Å and 1 Sc at 3.04 Å", "B": "10 Mn at 2.29 to 2.85 Å and 1 Sc at 3.20 Å"}, "lowest_mixture_of_other_formulas": [{"formula": "Mn", "share_of_atoms": 0.699}, {"formula": "Sc6Mn23", "space_group": "Fm-3m", "share_of_atoms": 0.186, "formation_energy_eV_per_atom": -0.098, "structure_is_by_analogy": true}, {"formula": "ScB2", "space_group": "P6/mmm", "share_of_atoms": 0.115, "formation_energy_eV_per_atom": -0.903, "structure_is_from": "the Materials Project"}], "energy_above_that_mixture_meV_per_atom": 128}, "structure": {"cell": {"a": 4.837, "b": 6.442, "c": 6.624, "alpha": 84.06, "beta": 68.61, "gamma": 71.34}, "sites": [["Sc", "1a", 0, 0, 0], ["Mn", "1a", 0.0017, 0.6556, 0.3664], ["Mn", "1a", 0.0097, 0.3741, 0.6641], ["Mn", "1a", 0.0096, 0.4982, 0.0267], ["Mn", "1a", 0.0144, 0, 0.5263], ["Mn", "1a", 0.3168, 0.2145, 0.2168], ["Mn", "1a", 0.3528, 0.6355, 0.6549], ["Mn", "1a", 0.4922, 0.0036, 0.5284], ["Mn", "1a", 0.499, 0.7731, 0.2168], ["Mn", "1a", 0.5341, 0.2373, 0.7948], ["Mn", "1a", 0.6618, 0.3463, 0.3603], ["Mn", "1a", 0.6946, 0.7756, 0.8073], ["B", "1a", 0.5259, 0.4832, 0.0249]], "relaxed_in": "r²SCAN", "before_relaxation": {"source": "a calculated one from the Alexandria database", "space_group": "C2/m", "cell": {"a": 4.434, "b": 11.186, "c": 6.219, "beta": 109.8}, "sites": [["Sc", "2a", 0, 0, 0], ["Mn", "2c", 0, 0, 0.5], ["Mn", "4e", 0.25, 0.25, 0], ["Mn", "8j", 0.0985, 0.3956, 0.225], ["Mn", "8j", 0.1932, 0.1778, 0.3654], ["B", "2d", 0, 0.5, 0.5]]}}, "notes_on_the_results": {"notes": ["The crystal's relaxation began in space group C2/m with 13 atoms in the primitive cell, and didn't keep that symmetry."]}, "run_times": {"relaxation_and_ground_state": ["The learned potential PET-OMat, first guess at the structure, which DFT may not use (13 atoms): 13 s on 4 vCPUs (AMD EPYC).", "r²SCAN single point, 4 runs (13 atoms, spin-polarised): from 42 s (240 k-points, light settings) to 16 min (375 k-points, light settings) on 16 vCPUs (Intel Xeon), summing to 20 min.", "r²SCAN relaxation, 7 runs (spin-polarised): from 31 s (13 atoms, 240 k-points, 4 steps) to 4.0 min (26 atoms, 120 k-points, 10 steps) on 16 vCPUs (Intel Xeon), summing to 16 min.", "r²SCAN single point, 103 runs (spin-polarised): from 12 s (13 atoms, 240 k-points, light settings) to 5.8 min (26 atoms, 280 k-points) on 16 vCPUs (Intel Xeon), summing to 78 min.", "r²SCAN single point with band energies, 2 runs (26 atoms, 280 k-points, bands at 173 k-points, spin-polarised): 6.0 to 9.1 min each on 16 vCPUs (Intel Xeon).", "Together these used 35 vCPU-hours."]}}